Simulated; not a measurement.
{"formula": "La3Rh7B2", "space_group": "I4/mmm", "property": "electric field gradients and quadrupole couplings", "method": {"name": "r²SCAN", "program": "dft", "known_error": "In our tests on 74 crystals, none a known magnet or with a U, 83 quadrupole couplings lay typically 10% from the measured ones, but small ones can be far off, and in four salts with nearly degenerate d orbitals Fe's Mössbauer splittings were mostly 1.6 to 3 times too large."}, "notes": ["The gradients are for atoms at rest. Vzz is the tensor's principal value of largest size. A coupling is the size of eQVzz/h, for the isotope's tabulated quadrupole moment Q (Stone, IAEA, INDC(NDS)-0833, 2021). A site's number counts its element's sites in the structure's order.", "The gradients are those of the magnetic state, whose order, uneven filling of the orbitals or slight distortion can give a site a gradient or an asymmetry that the structure's symmetry forbids. Where it makes a site's atoms differ, the largest is given. An NQR line leaves out the hyperfine field of that order, which would split it."], "caution": "The crystal's structure or ground state is in some doubt; see the notes after the results.", "structure": {"cell": {"a": 4.272, "c": 22.27}, "sites": [["La", "2a", 0, 0, 0], ["La", "4e", 0, 0, 0.1958], ["Rh", "2b", 0, 0, 0.5], ["Rh", "4e", 0, 0, 0.3141], ["Rh", "8g", 0, 0.5, 0.0983], ["B", "4e", 0, 0, 0.4063]], "relaxed_in": "r²SCAN", "starting_structure": "a calculated one from the Alexandria database"}, "values": {"sites": {"La1": {"Vzz_1e21_V_per_m2": -1.6, "asymmetry": 0.0, "isotope": "139La", "quadrupole_coupling_size_MHz": 7.97, "highest_NQR_line_MHz": 1.71}, "La2": {"Vzz_1e21_V_per_m2": 21.0, "asymmetry": 0.0, "isotope": "139La", "quadrupole_coupling_size_MHz": 105, "highest_NQR_line_MHz": 22.4}, "Rh1": {"Vzz_1e21_V_per_m2": -6.33, "asymmetry": 0.0}, "Rh2": {"Vzz_1e21_V_per_m2": 10.9, "asymmetry": 0.0}, "Rh3": {"Vzz_1e21_V_per_m2": -4.82, "asymmetry": 0.62}, "B": {"Vzz_1e21_V_per_m2": -0.17, "asymmetry": 0.0, "Vzz_axis": "along c (towards a neighbouring Rh)", "isotope": "11B", "quadrupole_coupling_size_MHz": 0.172, "highest_NQR_line_MHz": 0.086}}}, "ground_state": {"method": "r²SCAN", "program": "dft", "energy_above_hull_meV_per_atom": 72, "magnetic_order": "ferromagnetic", "kind_of_order_is_decided_in_this_method": false}, "notes_on_the_results": {"notes": ["By Löwdin's projections, B's p orbital along the axis of Vzz holds 0.83 electrons, and the two across it 0.84 each on average. These counts move charge from anions to cations, so they compare only between sites with like neighbours, and to about 0.03 electron. In our tests an imbalance of under 0.2 electron followed the gradient poorly.", "At La1, La2, Rh1, Rh2 and Rh3, a coarser mesh of k-points may change the gradient by up to a quarter, or by 0.04 × 10²¹ V/m² where it is small.", "The remaining notes are on the crystal's structure and ground state.", "The magnetic order is undecided, since the lowest states are too close to rank with confidence. DFT often gives a metal weak moments that the real one lacks, so this one's may not be real."]}, "run_times": {"this_property": ["r²SCAN single point with electric field gradients, 2 runs (12 atoms, spin-polarised): 37 s (512 k-points) and 49 s (1,125 k-points) on 16 vCPUs (Intel Xeon).", "r²SCAN single point (12 atoms, 512 k-points, spin-polarised): 24 s on 16 vCPUs (AMD EPYC).", "Together these used 29 vCPU-minutes."]}}